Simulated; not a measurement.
{"formula": "C16H10S2", "space_group": "P-1", "property": "relaxed structure and formation energy", "method": {"name": "r²SCAN+rVV10", "program": "dft", "known_error": "On molecular and organic crystals with hydrogen in our tests, none with a Hubbard U, it put 14 formation energies 0.1 eV per atom below their measured enthalpies, and made volumes 5% too small, on average. Its competing phases and elements may have used any of our builds. Put on one zero, their energies agreed within 0.13 meV per atom in nine of ten, but about one magnetic run in fifty ended in another state."}, "notes": ["The hull is built from a list of measured and predicted phases of these elements, in the same method. Most of those were relaxed by a learned potential and then loosely by DFT, which in a few left the potential's cell as it was.", "The formation energy leaves out zero-point energy, which matters with so much hydrogen.", "The cohesive energy is relative to free atoms, and not to free molecules.", "An organic compound can lie far above the hull and still keep, since its bonds change only over high barriers.", "The groups are judged by their atoms' distances, and leave out bonds to metals.", "A label such as C1 counts that element's sites, in the structure's order.", "The formation energy is relative to graphite, H₂ molecules and orthorhombic S₈.", "Our list of phases has no other structure of this formula, so none was compared.", "In a crystal of molecules, the gap in r²SCAN+rVV10 was typically 35 to 45% narrower than by G₀W₀ in our tests."], "values": {"formation_energy_eV_per_atom": 0.199, "energy_above_hull_meV_per_atom": 314, "cohesive_energy_eV_per_atom": 5.26, "band_gap_eV": 2.96, "gap_is_direct": false, "least_direct_gap_eV": 2.98, "density_g_per_cm3": 1.43, "volume_Å3_per_atom": 11.05, "magnetic_order": "none", "covalent_groups_of_non_metals_per_formula_unit": {"C16H10S2": 1}, "dimensions_of_bonding": 0, "is_polar": false, "nearest_neighbours_Å": {"C–H": 1.07, "C–C": 1.21, "C–S": 1.78}, "neighbours": {"C1, C3, C5, C6, C10, C11, C13 and C15": "1 H at 1.08 Å and 2 C at 1.38 to 1.40 Å (C–C–C 120 to 121°)", "C2 and C14": "3 C at 1.40 to 1.42 Å", "C4 and C12": "1 H at 1.07 Å and 1 C at 1.21 Å", "C7 and C9": "2 C (1 at 1.21 and 1 at 1.42 Å) (176 to 179° apart)", "C8 and C16": "2 C at 1.39 to 1.40 Å (120° apart) and 1 S at 1.78 Å", "H1, H2, H3, H4, H5, H6, H7, H8, H9 and H10": "1 C at 1.07 to 1.08 Å", "S1 and S2": "1 C at 1.78 Å and 1 S at 2.04 Å (C–S–S 104 to 105°)"}, "lowest_mixture_of_other_formulas": [{"formula": "C", "share_of_atoms": 0.482}, {"formula": "CH4", "space_group": "I-43m", "share_of_atoms": 0.446, "formation_energy_eV_per_atom": -0.258, "structure_is_from": "the Materials Project"}, {"formula": "S", "share_of_atoms": 0.071}], "energy_above_that_mixture_meV_per_atom": 314}, "structure": {"cell": {"a": 5.83, "b": 8.574, "c": 13.056, "alpha": 95.41, "beta": 99.01, "gamma": 104.2}, "sites": [["C", "2i", 0.0083, 0.4962, 0.316], ["C", "2i", 0.0593, 0.31, 0.4406], ["C", "2i", 0.1564, 0.4399, 0.389], ["C", "2i", 0.1538, 0.9471, 0.3093], ["C", "2i", 0.1902, 0.761, 0.582], ["C", "2i", 0.2023, 0.7381, 0.0731], ["C", "2i", 0.2122, 0.2509, 0.5138], ["C", "2i", 0.2393, 0.5754, 0.7055], ["C", "2i", 0.2454, 0.9135, 0.2363], ["C", "2i", 0.2949, 0.6833, 0.9896], ["C", "2i", 0.3383, 0.7036, 0.654], ["C", "2i", 0.3454, 0.2003, 0.5747], ["C", "2i", 0.3229, 0.1213, 0.9415], ["C", "2i", 0.345, 0.8638, 0.1505], ["C", "2i", 0.4161, 0.0656, 0.8584], ["C", "2i", 0.4665, 0.2482, 0.0175], ["H", "2i", 0.017, 0.684, 0.079], ["H", "2i", 0.0853, 0.5964, 0.2763], ["H", "2i", 0.0732, 0.9764, 0.3738], ["H", "2i", 0.1374, 0.0661, 0.9467], ["H", "2i", 0.1818, 0.587, 0.9301], ["H", "2i", 0.2676, 0.86, 0.5414], ["H", "2i", 0.3485, 0.4963, 0.406], ["H", "2i", 0.3036, 0.9675, 0.7997], ["H", "2i", 0.4676, 0.1586, 0.6282], ["H", "2i", 0.5304, 0.7597, 0.6709], ["S", "2i", 0.3288, 0.3123, 0.12], ["S", "2i", 0.4223, 0.4906, 0.7945]], "relaxed_in": "r²SCAN+rVV10", "before_relaxation": {"source": "a measured one from the Crystallography Open Database", "space_group": "P-1", "cell": {"a": 5.981, "b": 8.881, "c": 13.269, "alpha": 94.92, "beta": 99.29, "gamma": 104.45}, "sites": [["C", "2i", 0.0073, 0.4891, 0.3143], ["C", "2i", 0.0594, 0.3096, 0.4359], ["C", "2i", 0.1516, 0.4362, 0.3876], ["C", "2i", 0.1709, 0.9436, 0.3034], ["C", "2i", 0.1823, 0.7594, 0.5873], ["C", "2i", 0.2041, 0.7361, 0.0736], ["C", "2i", 0.2075, 0.2523, 0.511], ["C", "2i", 0.2295, 0.5791, 0.7084], ["C", "2i", 0.2498, 0.9083, 0.2347], ["C", "2i", 0.2909, 0.6821, 0.9921], ["C", "2i", 0.3255, 0.7047, 0.6598], ["C", "2i", 0.3307, 0.2056, 0.5708], ["C", "2i", 0.3403, 0.1311, 0.9442], ["C", "2i", 0.3429, 0.856, 0.1475], ["C", "2i", 0.4256, 0.0782, 0.8624], ["C", "2i", 0.4793, 0.2532, 0.0175], ["H", "2i", 0.0492, 0.6911, 0.0791], ["H", "2i", 0.0722, 0.5718, 0.2803], ["H", "2i", 0.115, 0.981, 0.362], ["H", "2i", 0.1867, 0.0845, 0.9507], ["H", "2i", 0.1943, 0.6014, 0.943], ["H", "2i", 0.2478, 0.8427, 0.5539], ["H", "2i", 0.3116, 0.4863, 0.4042], ["H", "2i", 0.3286, 0.9978, 0.8131], ["H", "2i", 0.447, 0.176, 0.617], ["H", "2i", 0.4863, 0.7525, 0.6758], ["S", "2i", 0.3465, 0.3136, 0.1185], ["S", "2i", 0.4097, 0.4977, 0.797]]}}, "measured": ["Measured at an unlisted temperature: a = 5.981 Å, b = 8.881 Å, c = 13.269 Å, α = 94.92°, β = 99.29° and γ = 104.45° (Xiao et al., Acta Crystallographica E, 2010; COD 2225291). The relaxed volume is 7.3% smaller. In the measured cell, the relaxed fractional coordinates put every atom but H within 0.15 Å of its measured place, and every H within 0.32 Å. A measured place of H is often rough, above all where it was found with X-rays, which hardly see H and put it too near the atom that it is bonded to. One C atom's nearest C in the measured crystal lies at 1.15 Å, and in the relaxed one those two lie 1.21 Å apart. Either the calculation or the measurement may be at fault, since published coordinates are often much less sure than the cell."], "notes_on_the_results": {"notes": ["DFT reaches this structure both by itself and after a learned potential has taken the relaxation's first steps. No distortion of lower symmetry was looked for, except any that an order of spins or orbitals brings, so the crystal may be unstable against one.", "Its volume ends 7% smaller than in the measured structure from which it began. The calculation leaves out thermal and zero-point expansion.", "The strongest bonds, judged by their lengths, form separate C₁₆H₁₀S₂ groups, and the shortest contact between those is H–H at 2.31 Å. Between atoms other than H it is C–C at 3.42 Å.", "No moments survive from a start with parallel spins.", "The band gap is indirect, from the zone-boundary point k = (0.5, 0, −0.5) to the zone-boundary point k = (0.5, 0, 0). At their nearest, the two edges' k-points lie 0.25 Å⁻¹ apart. The least direct gap lies at the zone-boundary point k = (0.5, 0, 0). Here k is in the reciprocal axes of the conventional cell."]}, "run_times": {"relaxation_and_ground_state": ["The learned potential PET-MAD, first guess at the structure, which DFT may not use (56 atoms): 34 s on 4 vCPUs (AMD EPYC).", "r²SCAN+rVV10 single point, 2 runs (56 atoms, 16 k-points, spin-polarised): 17 to 23 s each on 16 vCPUs.", "r²SCAN+rVV10 relaxation, 4 runs (56 atoms): from 12 s (12 k-points, 5 steps) to 34 s (16 k-points, 12 steps) on 16 vCPUs (AMD EPYC), summing to 82 s.", "r²SCAN+rVV10 single point with band energies, 2 runs (56 atoms, 16 k-points): 10 s (bands at 23 k-points) and 16 s (bands at 54 k-points) on 16 vCPUs (AMD EPYC).", "Together these used 42 vCPU-minutes."]}}